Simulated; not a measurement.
{"formula": "Y5Sc4In4", "space_group": "I4/m", "property": "plasma frequency and Fermi velocity", "method": {"name": "r²SCAN", "program": "The DFT code and BoltzTraP2 26.3.1", "known_error": "In our tests on 28 metals, its plasma frequencies missed the measured ones by 13% in the median and were mostly too high, most of all in the magnets Fe and FeSn, at 1.7 and 2.6 times the measured."}, "notes": ["BoltzTraP2 interpolated the bands from 96 irreducible k-points. The sums over the Fermi surface are at 300 K, without spin–orbit coupling. The plasma frequency is Drude's, unscreened. All electrons are taken to have one mean free path λ, which isn't calculated. Correlations that make electrons heavier are left out."], "structure": {"cell": {"a": 12.253, "c": 4.751}, "sites": [["Y", "2a", 0, 0, 0], ["Y", "8h", 0.3061, 0.3848, 0], ["Sc", "8h", 0.0996, 0.5796, 0], ["In", "8h", 0.0762, 0.2479, 0]], "relaxed_in": "r²SCAN", "starting_structure": "a calculated one from the Alexandria database"}, "values": {"plasma_frequency_eV": 1.67, "rms_fermi_velocity_1e5_m_per_s": 2.05, "resistivity_times_mean_free_path_1e-16_ohm_m2": 39.6, "lowest_plasma_frequency_eV": 1.49, "highest_plasma_frequency_eV": 1.98, "resistivity_times_mean_free_path_along_best_axis_1e-16_ohm_m2": 28.6, "resistivity_times_mean_free_path_along_worst_axis_1e-16_ohm_m2": 49.0}, "ground_state": {"method": "r²SCAN", "program": "dft", "energy_above_hull_meV_per_atom": 38, "magnetic_order": "none"}, "notes_on_the_results": {"notes": ["The plasma frequency is 1.49 eV in the ab plane and 1.98 along c, with a root mean square of 1.67. On their own k-mesh, these sums have 0.69 states per eV and atom at the Fermi level.", "The resistivity times λ is 49.0 × 10⁻¹⁶ Ω m² in the ab plane and 28.6 along c, with a harmonic mean of 39.6."]}, "run_times": {"this_property": ["r²SCAN single point with band energies, 3 runs (13 atoms, 160 k-points): from 10 s (bands at 50 k-points) to 28 s (bands at 320 k-points) on 16 vCPUs (AMD EPYC), summing to 52 s.", "BoltzTraP2, band interpolation and Boltzmann transport, 2 runs (13 atoms, 11 bands): 4 s (50 irreducible k-points) and 4 s (96 irreducible k-points) on 4 vCPUs (AMD EPYC).", "Together these used 14 vCPU-minutes."]}}